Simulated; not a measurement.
{"formula": "Pt7AuBi2Sb2", "space_group": "I4/mmm", "property": "optical response and colour of a metal", "method": {"name": "r²SCAN", "program": "dft", "known_error": "In our tests on 21 metals, its reflectance near 633 nm missed the measured one by 4 percentage points in the median, but by 19 to 28 in copper, TiN and AuAl₂, and in an earlier test by 38 in VN."}, "notes": ["The spectrum is that of independent particles, without local fields or spin–orbit coupling. The free electrons' damping isn't calculated, but taken as 0.1 eV. The transitions between bands are smeared by 0.1 eV, and their lifetimes, which would smooth peaks and dips, are left out.", "A reflectance is a flat surface's at normal incidence, and the colour is that of its mirror reflection in daylight. They and ε are means over polarisations. The film is free-standing and has that mean ε, and the sunlight is AM1.5G. The sphere is far smaller than the wavelength, and a value for a range is a mean over photon energy.", "The lowest plasmon is taken as the first energy at which ε₁ rises through zero with an ε₂ under 2, or under 5 if that zero is sharp. The strongest peak of energy loss can lie far higher. Over 8 eV ε₁ often grazes zero, so the plasmon can be many eV wide, and another zero could have counted. Its energy hasn't been tested against measurement."], "structure": {"cell": {"a": 3.983, "c": 31.924}, "sites": [["Pt", "2a", 0, 0, 0], ["Pt", "4e", 0, 0, 0.1995], ["Pt", "8g", 0, 0.5, 0.0649], ["Au", "2b", 0, 0, 0.5], ["Bi", "4e", 0, 0, 0.2866], ["Sb", "4e", 0, 0, 0.118]], "relaxed_in": "r²SCAN", "starting_structure": "a calculated one from the Alexandria database"}, "values": {"unscreened_plasma_energy_of_free_electrons_eV": 4.49, "least_unscreened_plasma_energy_over_polarisations_eV": 2.56, "polarisation_of_plasmon_and_onset": "across c", "lowest_plasmon_eV": 13.6, "interband_onset_eV": null, "reflectance_percent": {"450 nm": 56, "550 nm": 63, "633 nm": 68, "650 nm": 69}, "permittivity_at_633_nm": {"ε1": -13, "ε2": 18}, "interband_ε2": {"0.5 eV": 104, "0.75 eV": 55, "1 eV": 42, "1.25 eV": 38, "1.5 eV": 34, "2 eV": 17, "3 eV": 12, "5 eV": 5.9}, "plasmonic_quality_−ε1/ε2_at_633_nm": 0.7, "colour_CIELAB": {"L*": 84, "a*": 2, "b*": 7, "C*": 7}, "sunlight_absorbed_by_an_opaque_piece_percent": 31, "daylight_through_a_10_nm_film_percent": 26, "width_of_hyperbolic_range_eV": 0.0, "absorption_of_a_small_sphere_in_water_um2_per_um3": {"400 to 700 nm": 17, "700 to 1350 nm": 3.3}, "mean_interband_ε2_from_800_to_2500_nm": 49}, "ground_state": {"method": "r²SCAN", "program": "dft", "energy_above_hull_meV_per_atom": 48, "magnetic_order": "none"}, "notes_on_the_results": {"notes": ["The free electrons' plasma energy is 4.49 eV (5.2 across c and 2.6 along c). The plasmon is given for light polarised across c, where the crystal conducts best. That polarisation's ε₁ first rises through zero at 6.96 eV, but with an ε₂ of 3.6 that is too damped to count as a plasmon. With such a loss a zero counts only if its width is under a fifth of its energy, and this one's width is 4.73 eV. The lowest zero that is sharp, or has little loss, is the plasmon at 13.60 eV.", "For light polarised across c, the ε₂ of the transitions between bands is already over 1 at 0.3 eV, the lowest energy that is looked at, so no onset is given. A clear window, in which it stays under 1 just above the plasmon, is looked for only where the plasmon lies under 5 eV.", "At 633 nm, by axis, ε is −17 + 17i across c and −4.5 + 20i along c. Depending on the polarisation, it reflects 74% across c and 58% along c, a contrast of 15 points by the unrounded values.", "The absorption of a small sphere of it in water has no strong, clear peak between 0.5 and 5 eV, but rises to 86 μm² per μm³ by 5 eV. The sphere's plasmon needs ε₁ near −3.5 and a small ε₂.", "From 0.59 eV to 1.46 eV, ε₁ is negative for one polarisation and positive for another, and that is the widest of several such stretches. But to count as hyperbolic it has to be larger in size than ε₂ in both, and no such range is 0.05 eV wide. Within that stretch it comes nearest at 1.16 eV, where ε is −30 + 43i across c and 9.0 + 38i along c."]}, "run_times": {"this_property": ["r²SCAN single point with independent-particle optics (12 atoms, 256 k-points, 128-point k-mesh for the optics, 213 bands, k·p interpolation between the k-points): 3.6 min on 4 vCPUs (Intel Xeon)."]}}